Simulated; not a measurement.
{"formula": "SmTiO3Cl", "space_group": "C2/m", "property": "relaxed structure and formation energy", "method": {"name": "r²SCAN", "program": "our DFT code", "known_error": "On compounds of trivalent lanthanides with 4f in the core in our tests, it missed measured volumes by 1.5% and five formation enthalpies by 0.1 eV per atom on average. Its competing phases and elements may have used one too. Put on one zero, their energies agreed within 0.13 meV per atom in nine of ten, but about one magnetic run in fifty ended in another state."}, "notes": ["A learned potential took the relaxation's first steps, and DFT finished it. No distortion of lower symmetry was looked for, except any that an order of spins or orbitals brings, so the crystal may be unstable against one.", "The hull is built from a list of measured and predicted phases of these elements, in the same method. Most of those were relaxed by a learned potential and then loosely by DFT, which in a few left the potential's cell as it was.", "A label such as O1 counts that element's sites, in the structure's order.", "Our list of phases has no other structure of this formula, so none was compared.", "Sm is calculated as trivalent, with its 4f electrons held in the core, so their moment and levels are left out. Its PAW file is pslibrary's, regenerated with an added f projector that was set by agreement with VASP.", "Holding 4f in the core leaves false steps in formation energy from one lanthanide to the next. In our tests against measurement, and relative to La₂O₃, the sesquioxides in plain r²SCAN are bound too weakly by 0.4 eV for each Pr, 0.25 for Nd and 0.1 for Sm, and too strongly by up to 0.1 for Tb to Er and 0.2 for Tm. Gd's and Lu's, with 4f in the valence, are 0.15 and 0.2 too weak on that scale. The steps are smaller in alloys. The energy above the hull mostly cancels these steps. A frozen 4f shell overstates the lanthanides' contraction. In our r²SCAN tests against measured cells, insulators' volumes were typically 2% too large with Pr or Nd and 1 to 2% too small with Dy to Tm, against 0.5% too large with Y, La or Lu. Sm's empty 4f level may really lie below the conduction band, and narrow the gap.", "The gap in r²SCAN is usually too narrow, unless a real 4f level lies inside it."], "structure": {"cell": {"a": 9.767, "b": 3.945, "c": 10.098, "beta": 106.68}, "sites": [["Sm", "4i", 0.22, 0, 0.2055], ["Ti", "4i", 0.3794, 0, 0.5659], ["O", "4i", 0.1682, 0, 0.4385], ["O", "4i", 0.3519, 0, 0.7408], ["O", "4i", 0.4235, 0, 0.3793], ["Cl", "4i", 0.1124, 0, 0.9033]], "relaxed_in": "r²SCAN", "before_relaxation": {"source": "a measured one from the Crystallography Open Database", "space_group": "C2/m", "cell": {"a": 9.716, "b": 3.942, "c": 10.1, "beta": 106.63}, "sites": [["Sm", "4i", 0.2187, 0, 0.2043], ["Ti", "4i", 0.3795, 0, 0.5655], ["O", "4i", 0.1672, 0, 0.4404], ["O", "4i", 0.3508, 0, 0.7409], ["O", "4i", 0.4244, 0, 0.3796], ["Cl", "4i", 0.1123, 0, 0.9035]]}}, "values": {"formation_energy_eV_per_atom": -3.384, "energy_above_hull_meV_per_atom": 0, "band_gap_eV": 3.76, "gap_is_direct": false, "least_direct_gap_eV": 3.77, "density_g_per_cm3": 5.02, "volume_Å3_per_atom": 15.53, "magnetic_order_without_4f_moments": "none", "dimensions_of_bonding": 3, "is_polar": false, "nearest_neighbours_Å": {"Ti–O": 1.84, "Sm–O": 2.21, "Sm–Cl": 2.93}, "neighbours": {"Sm": "4 O (2 at 2.21, 1 at 2.24 and 1 at 2.54 Å) and 4 Cl (1 at 2.93, 2 at 2.97 and 1 at 3.11 Å) [distorted SmO₄Cl₄ triangular dodecahedron]", "Ti": "6 O at 1.84 to 2.09 Å [TiO₆ octahedron, uneven bonds, angles 78 to 103°]", "O1": "3 Ti (2 at 2.02 and 1 at 2.09 Å) and 1 Sm at 2.54 Å", "O2": "1 Ti at 1.86 Å and 2 Sm at 2.21 Å", "O3": "2 Ti at 1.84 and 2.05 Å and 1 Sm at 2.24 Å", "Cl": "4 Sm (1 at 2.93, 2 at 2.97 and 1 at 3.11 Å)"}, "shortest_distances_of_other_pairs_Å": {"Ti–Ti": 3.02, "Sm–Ti": 3.38, "Sm–Sm": 3.95}, "lowest_mixture_of_other_formulas": [{"formula": "TiO2", "space_group": "I4_1/amd", "share_of_atoms": 0.5, "formation_energy_eV_per_atom": -3.326, "structure_is_from": "the Materials Project"}, {"formula": "SmOCl", "space_group": "P4/nmm", "share_of_atoms": 0.5, "formation_energy_eV_per_atom": -3.427, "structure_is_from": "the Materials Project"}], "energy_above_that_mixture_meV_per_atom": -7}, "measured": ["Measured at an unlisted temperature: a = 9.716 Å, b = 3.942 Å, c = 10.100 Å and β = 106.63° (Hübner and Gruehn, Zeitschrift für anorganische und allgemeine Chemie 602, 119, 1991; COD 1535670). The relaxed volume is 0.6% larger. In the measured cell, the relaxed fractional coordinates put every atom within 0.03 Å of its measured place.", "Measured: volume 15.44 Å³/atom (diffraction)."], "notes_on_the_results": {"notes": ["Through its 4 O and 4 Cl, Sm shares edges with 5 Sm and 3 Ti, and corners with 4 Sm and 1 Ti. Through its 6 O, Ti shares edges with 3 Sm and 3 Ti, and corners with 1 Sm and 2 Ti (Ti–O–Ti 154°).", "The formation energy is relative to rhombohedral Sm, ω-Ti (lower in r²SCAN than its usual form), O₂ molecules and Cl₂ molecules.", "The TiO₂ in the mixture lies 14 meV per atom below its usual form, which is in space group P4_2/mnm (COD 9001681).", "The relaxed crystal is itself among the listed phases, one from the Materials Project, and the Materials Project or the COD lists a sample in its space group.", "No moments survive from a start with parallel spins.", "The band gap is indirect, from a point near k = (0.58, 0, −0.58) to the zone-boundary point k = (1, 0, 0). The least direct gap lies at the zone-boundary point k = (1, 0, 0). Here k is in the reciprocal axes of the conventional cell."]}, "run_times": {"relaxation_and_ground_state": ["Our DFT code, r²SCAN single point, 2 runs (12 atoms): 8 s (48 k-points, spin-polarised) and 14 s (200 k-points) on 4 vCPUs (AMD EPYC).", "Our DFT code, r²SCAN relaxation (12 atoms, 48 k-points, 5 steps): 10 s on 4 vCPUs (AMD EPYC).", "Our DFT code, r²SCAN single point with band energies (12 atoms, 48 k-points, bands at 105 k-points): 7 s on 16 vCPUs (AMD EPYC).", "Our DFT code, r²SCAN single point with band energies (12 atoms, 48 k-points, bands at 36 k-points): 13 s on 4 vCPUs (Intel Xeon).", "Together these used 4.9 vCPU-minutes."]}}